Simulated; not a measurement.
{"formula": "AgAu3Zn", "space_group": "P-1", "property": "orbital make-up of the electronic states", "method": {"name": "r²SCAN, with Löwdin's projections of the states", "program": "our DFT code", "known_error": "In our tests on 61 crystals, our DFT code and VASP agreed within 0.05 eV on a centre and 1 point on a share nine times in ten, but another choice of orbitals often changes a share by 10 to 60% of itself, and typically moves a centre by 0.1 eV, or by 0.3 for an early metal's d and 0.7 for a metal's p."}, "notes": ["Our DFT code projects the states on free atoms' orbitals, made orthogonal by Löwdin's method, and our own script averages over energy, so counts and shares are approximate.", "A shell's centre is the mean energy of the middle 80% of its filled states, over all its element's atoms, and its marks are the means around their 10% and 90% points. Its count includes its share of the bonds, so a formally empty shell has one too.", "In our tests against measurement (in arXiv:1505.05245 and arXiv:2007.11150), r²SCAN put the d states of Zn and Cd 1.6 to 3.2 eV too high.", "Energies are from the Fermi level, and states are counted down to −12 eV, or −17 for Zn 3d. A shell may have gaps between its marks, so its centre is a mean and needn't be a level. Weight in a distant band can pull a mark far out, and the centre too.", "Densities of states are of both spins, and are converged to about 5%, except beside narrow peaks and in dips. Those at the Fermi level are averaged over about 0.1 eV, so beside a steep edge they take in its tail.", "These states are calculated without spin–orbit coupling, which would split Au 5d.", "The remaining notes are on the crystal's structure and ground state.", "The crystal's structure is within 0.1 Å of space group C2/m."], "caution": "Some of these results are doubtful; see the notes after them.", "structure": {"cell": {"a": 2.94, "b": 7.592, "c": 7.859, "alpha": 103.81, "beta": 100.59, "gamma": 90.06}, "sites": [["Ag", "2i", 0.0942, 0.043, 0.1868], ["Au", "2i", 0.3016, 0.156, 0.6032], ["Au", "2i", 0.3084, 0.6488, 0.6164], ["Au", "2i", 0.499, 0.2882, 0.9995], ["Zn", "2i", 0.1111, 0.5595, 0.2221]], "relaxed_in": "r²SCAN", "starting_structure": "a calculated one from the Alexandria database"}, "values": {"filled_shells": {"Ag 4d": {"electrons_per_atom": 9.9, "centre_eV": -4.58, "lower_mark_eV": -6.2, "upper_mark_eV": -3.1}, "Au 5d": {"electrons_per_atom": 9.8, "centre_eV": -4.62, "lower_mark_eV": -6.5, "upper_mark_eV": -2.9}, "Zn 3d": {"electrons_per_atom": 10.0, "centre_eV": -7.8, "lower_mark_eV": -8.1, "upper_mark_eV": -6.6}}, "states_at_the_fermi_level_per_eV_per_atom": 0.26, "mean_states_per_eV_per_atom_in_ranges_from_the_fermi_level": {"−1.5 to 0 eV": 0.27, "−0.3 to 0 eV": 0.27, "0 to 0.3 eV": 0.24, "0 to 1.5 eV": 0.24}, "shares_at_the_fermi_level_percent": {"Au 5d": 17, "Ag 4d": 4, "the rest": 80}, "states_at_the_fermi_level_per_eV_per_atom_of_its_element": {"Ag 4d": 0.045, "Au 5d": 0.07, "Zn 3d": 0.006}}, "ground_state": {"method": "r²SCAN", "program": "our DFT code", "energy_above_hull_meV_per_atom": 0, "magnetic_order": "none"}, "notes_on_the_results": {"notes": ["Within 1.5 eV of the Fermi level the density of states, per eV and atom and averaged over about 0.1 eV, is highest (0.29) at −1.10 eV. Within 1.5 eV of the Fermi level it is lowest (0.23) at the upper end of that range.", "The rest of the states lies in shells that aren't named, such as most elements' outer s, or in no orbital, as between the atoms. At the Fermi level it is so large that the named shells are a poor description. Most metals' empty p shells aren't projected on, so their neighbours' counts and shares take in part of that weight."]}, "run_times": {"this_property": ["Our DFT code, r²SCAN single point with density of states (10 atoms, 300 k-points, 1,863-point k-mesh for the density of states): 73 s on 16 vCPUs (AMD EPYC)."]}}